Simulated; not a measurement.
{"formula": "Zn2SeS", "space_group": "P-4m2", "property": "spin–orbit splittings at the band edges", "method": {"name": "r²SCAN with spin–orbit coupling", "program": "dft", "known_error": "In our tests on 11 semiconductors with no atom heavier than tellurium, r²SCAN's split-off energies were typically 5% under the measured ones (in Carrier and Wei, arXiv:cond-mat/0403409), while its gaps are usually too narrow, and its spin splittings have had only one test against measurement (Sakano et al., arXiv:1205.3005)."}, "notes": ["The bands, and so the gap, were made self-consistent with spin–orbit coupling, with no atom moved.", "The remaining notes are on the crystal's structure and ground state.", "The gap in r²SCAN is typically 20 to 30% too narrow, by our tests."], "caution": "The crystal's structure or ground state is in some doubt; see the notes after the results.", "structure": {"cell": {"a": 3.908, "c": 5.526}, "sites": [["Zn", "2g", 0, 0.5, 0.2629], ["Se", "1a", 0, 0, 0], ["S", "1c", 0.5, 0.5, 0.5]], "relaxed_in": "r²SCAN", "starting_structure": "a calculated one from the Materials Project"}, "values": {"r²SCAN_gap_without_the_coupling_eV": 2.17, "r²SCAN_gap_with_the_coupling_eV": 2.08, "valence_top_at": "Γ", "conduction_bottom_at": "Γ", "valence_split_off_energy_eV": 0.23, "valence_spin_splitting_meV": 0, "valence_spin_splitting_coefficient_α_eV_Å": "under 0.05", "conduction_spin_splitting_meV": 0, "conduction_spin_splitting_coefficient_α_eV_Å": "under 0.05"}, "ground_state": {"method": "r²SCAN", "program": "dft", "energy_above_hull_meV_per_atom": 10, "magnetic_order": "none"}, "notes_on_the_results": {"notes": ["Without the coupling, the valence edge at Γ has three levels within 67 meV. With it, the second pair of levels there lies 54 meV lower than the first, and the third 267 meV lower. That fits one threefold level which the crystal field has split, with a split-off energy of 233 meV, though the levels' orbitals weren't examined.", "Without the coupling, the conduction edge isn't a threefold level that lies clear of the other bands, so it gets no split-off energy.", "Spins at the valence edge: the band's two branches lie within 1 meV of each other. Near Γ they have no splitting that is linear in k, or one with a coefficient under 0.05 eV Å.", "Spins at the conduction edge: the band's two branches lie within 1 meV of each other. Near Γ they have no splitting that is linear in k, or one with a coefficient under 0.05 eV Å.", "The remaining notes are on the crystal's structure and ground state.", "Learned potentials relaxed some other structures of this formula and put them higher, and DFT didn't calculate them, so one may still be lower."]}, "run_times": {"this_property": ["r²SCAN+SOC single point with band energies (4 atoms, 96 k-points, with a search for the band edges): 62 s on 4 vCPUs (Intel Xeon)."]}}